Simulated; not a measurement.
{"series": "Loss of C6H6 from Fe(C6H6)Z (Z neutral) as a neutral molecule, in the gas", "what_changes": "the ligand Z, which stays", "about": "These values are gathered from the members' own records, and the series may have further members that aren't given here. A pair of members is compared in the methods that have both. The methods disagree on it if two put it in opposite orders, each by more than any stated margin, and it's otherwise too close to tell if one is within that margin. Signs are counted likewise. A percentage is null where the mean size is within the margin. Agreement between methods doesn't show that they're right.", "quantities": [{"quantity": "the reaction's enthalpy at 298 K, in kJ/mol", "methods_and_checks": ["Single points, in Gaussian bases, on PBE0-D3(BJ) structures, with shared vibrational and spin–orbit terms. CCSD(T) is in a triple-zeta basis, with MP2's correction to quadruple zeta. A member may never have been made. The check that follows covers only the members that are marked as within it. On 25 measured binding enthalpies of neutral ligands (mostly CO on transition metals, and amines and ethers on group 13), ωB97M-V is off by a mean of 13 kJ/mol (12%), and misses the marks that were set beforehand."], "members": [{"member": "Fe(C6H6)(cod) (Z = cod, 1,5-cyclooctadiene)", "note": "ωB97M-V's reaction energy is 90 kJ/mol below CCSD(T)'s 273 (both electronic), so the main value is unsure. In ωB97M-V, Fe(cod) is a mixture of spins (⟨S²⟩ is 2.51, against 2.00 for a pure triplet), and its energy isn't corrected for that. The methods disagree on the spin of Fe(cod): the broken-symmetry singlet (a mixture of spins, with ⟨S²⟩ = 0.81 in ωB97M-V) is lower in ωB97M(2). Every value is for the triplet. CCSD(T) is unsure for Fe(cod), whose T1 diagnostic is 0.065. Its own record has more doubts.", "ωB97M-V": 170.0, "PBE0-D3(BJ)": 144.7, "r²SCAN-D4": 199.5, "ωB97M(2)": 427.8, "CCSD(T)": 259.8}, {"member": "Fe(C6H6)(chd) (Z = chd, 1,3-cyclohexadiene)", "note": "ωB97M-V's reaction energy is 106 kJ/mol below CCSD(T)'s 323 (both electronic), so the main value is unsure. CCSD(T) is unsure for Fe(C6H6)(chd), whose T1 diagnostic is 0.055. The DFT code warned of Fe(C6H6)(chd) in CCSD(T) (failed full ci check), so that method's value is less sure. CCSD(T) is unsure for Fe(chd), whose T1 diagnostic is 0.069. The DFT code warned of Fe(chd) in CCSD(T) (reference not lowest), so that method's value is less sure. Its own record has more doubts.", "ωB97M-V": 208.3, "PBE0-D3(BJ)": 179.5, "r²SCAN-D4": 261.9, "ωB97M(2)": 502.7, "CCSD(T)": 314.4}, {"member": "Fe(C6H6)(C4H6) (Z = C4H6, butadiene)", "note": "ωB97M-V's reaction energy is 114 kJ/mol below CCSD(T)'s 293 (both electronic), so the main value is unsure. CCSD(T) is unsure for Fe(C6H6)(C4H6), whose T1 diagnostic is 0.060. The DFT code warned of Fe(C6H6)(C4H6) in CCSD(T) (failed full ci check), so that method's value is less sure. CCSD(T) is unsure for Fe(C4H6), whose T1 diagnostic is 0.055. Its own record has more doubts.", "ωB97M-V": 167.5, "PBE0-D3(BJ)": 142.7, "r²SCAN-D4": 230.4, "ωB97M(2)": 462.6, "CCSD(T)": 281.3}, {"member": "Fe(C6H6)(dmbd) (Z = dmbd, 2,3-dimethylbutadiene)", "note": "ωB97M-V's reaction energy is 112 kJ/mol below CCSD(T)'s 307 (both electronic), so the main value is unsure. CCSD(T) is unsure for Fe(C6H6)(dmbd), whose T1 diagnostic is 0.055. The DFT code warned of Fe(C6H6)(dmbd) in CCSD(T) (failed full ci check), so that method's value is less sure. CCSD(T) is unsure for Fe(dmbd), whose T1 diagnostic is 0.050. Its own record has more doubts.", "ωB97M-V": 183.1, "PBE0-D3(BJ)": 157.1, "r²SCAN-D4": 241.5, "ωB97M(2)": 479.7, "CCSD(T)": 295.6}], "agreement": {"margin": 4.0, "all methods": {"on_each_member's_sign": {"agree": 4, "disagree": 0}, "on_each_pair's_order": {"agree": 5, "disagree": 0, "too_close_to_tell": 1}}, "PBE0-D3(BJ) against ωB97M-V": {"on_each_member's_sign": {"agree": 4, "disagree": 0}, "on_each_pair's_order": {"agree": 5, "disagree": 0, "too_close_to_tell": 1}, "mean_difference": -26.2, "mean_absolute_difference_as_percent_of_the_mean_size": 14.4, "mean_absolute_difference_in_changes_between_members_as_percent_of_their_mean_size": 9.4}, "r²SCAN-D4 against ωB97M-V": {"on_each_member's_sign": {"agree": 4, "disagree": 0}, "on_each_pair's_order": {"agree": 5, "disagree": 0, "too_close_to_tell": 1}, "mean_difference": 51.1, "mean_absolute_difference_as_percent_of_the_mean_size": 28.0, "mean_absolute_difference_in_changes_between_members_as_percent_of_their_mean_size": 77.5}, "ωB97M(2) against ωB97M-V": {"on_each_member's_sign": {"agree": 4, "disagree": 0}, "on_each_pair's_order": {"agree": 5, "disagree": 0, "too_close_to_tell": 1}, "mean_difference": 286.0, "mean_absolute_difference_as_percent_of_the_mean_size": 156.9, "mean_absolute_difference_in_changes_between_members_as_percent_of_their_mean_size": 86.4}, "CCSD(T) against ωB97M-V": {"on_each_member's_sign": {"agree": 4, "disagree": 0}, "on_each_pair's_order": {"agree": 5, "disagree": 0, "too_close_to_tell": 1}, "mean_difference": 106.0, "mean_absolute_difference_as_percent_of_the_mean_size": 57.9, "mean_absolute_difference_in_changes_between_members_as_percent_of_their_mean_size": 57.9}}}]}